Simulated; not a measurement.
{"formula": "Co2HAsO6", "space_group": "P1", "property": "effective masses", "method": {"name": "r²SCAN+U without spin–orbit coupling or phonons, as the bare bands' conductivity masses, averaged over each edge's carriers at 300 K", "program": "The DFT code and BoltzTraP2 26.3.1"}, "notes": ["A carrier's mass is the harmonic mean over directions.", "The distance to the next band is the least at one k-point, among the states within 0.1 eV of the edge.", "The moments are held in their order, which a real crystal may have lost at 300 K. Another order, even of nearly the same energy, can halve or double a heavy mass.", "Values are capped at 50 mₑ. A heavier mass is only rough, and the interpolation's noise can make it far too light.", "These masses can depend strongly on the U, and with the same U two codes differed by a quarter in one of our tests. Real carriers in such a crystal may hop as small polarons, which are left out.", "The remaining notes are on the crystal's structure and ground state.", "In our tests on oxides, the gap in r²SCAN with a U missed measured ones by 0.5 eV on average, and was about as often too wide as too narrow.", "r²SCAN+U can choose the wrong magnetic order, or give one to a crystal that really has none."], "caution": "Some of these results are doubtful; see the notes after them.", "structure": {"cell": {"a": 4.771, "b": 4.798, "c": 5.225, "alpha": 114.07, "beta": 90.65, "gamma": 118.43}, "sites": [["Co", "1a", 0, 0, 0], ["Co", "1a", 0.4461, 0.9164, 0.4474], ["H", "1a", 0.092, 0.4979, 0.7767], ["As", "1a", 0.6624, 0.3501, 0.0425], ["O", "1a", 0.0435, 0.4487, 0.2324], ["O", "1a", 0.2884, 0.1797, 0.7868], ["O", "1a", 0.4009, 0.1537, 0.2406], ["O", "1a", 0.6259, 0.9225, 0.7867], ["O", "1a", 0.7439, 0.7949, 0.2312], ["O", "1a", 0.8967, 0.5178, 0.7803]], "relaxed_in": "r²SCAN+U (U = 2.3 eV on Co)", "starting_structure": "a calculated one from the Alexandria database"}, "values": {"electron_mass_mₑ": 25, "electron_masses_by_direction_mₑ": {"at 17° from [11−1]": 16, "at 26° from [101]": 23, "at 7° from [011]": "over 50"}, "electron_density_of_states_mass_mₑ": 14, "effective_density_of_conduction_states_at_300_K_per_cm3": 1.3e+21, "distance_to_the_next_conduction_band_of_its_spin_eV": 0.39, "hole_mass_mₑ": 10, "hole_masses_by_direction_mₑ": {"at 11° from c": 6.1, "at 15° from b": 11, "at 7° from the normal to the bc plane": 25}, "hole_density_of_states_mass_mₑ": 13, "effective_density_of_valence_states_at_300_K_per_cm3": 1.1e+21, "distance_to_the_next_valence_band_of_its_spin_eV": 0.06}, "ground_state": {"method": "r²SCAN+U", "program": "dft", "energy_above_hull_meV_per_atom": 76, "magnetic_order": "antiferromagnetic", "kind_of_order_is_decided_in_this_method": false}, "notes_on_the_results": {"notes": ["Electrons: 15.5 mₑ at 17° from [11−1], 22.8 at 26° from [101] and 95 at 7° from [011], with a harmonic mean of 25.2. Their density-of-states mass, with all bands and valleys, is 13.6 mₑ. At the edge's own wavevector, the next band of its spin lies 0.54 eV higher. Among the states within 0.1 eV of the edge, that vertical distance falls to about 0.39 eV.", "The gap of these bands, 1.26 eV, is well under HSE06's, 2.56, but HSE06 can overstate the gaps of such compounds, so either may be the nearer.", "The magnetic cell is twice as large as the crystal's primitive cell. That folds the bands, so the next band can be the same one, brought from another wavevector."], "on_the_method": {"known_error": "We have no test on magnets or on bands as narrow as its electrons' and holes', whose masses depend strongly on the functional and the U, and whose real carriers often hop as small polarons."}}, "run_times": {"this_property": ["r²SCAN+U single point with band energies, 5 runs (20 atoms, 216 k-points, spin-polarised): from 35 s (bands at 1 k-point) to 2.3 min (bands at 320 k-points) on 16 vCPUs (Intel Xeon), summing to 7.1 min.", "BoltzTraP2, band interpolation and Boltzmann transport (20 atoms, 12 bands, 408 irreducible k-points): 7 s on 4 vCPUs (AMD EPYC).", "Together these used 1.9 vCPU-hours."]}}